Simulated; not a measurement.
{"material": "TiN(001) on SiO₂(100) (rutile structure)", "family": "metal films on oxides and halides", "design": {"metal": "TiN(001)", "substrate": "r-SiO2(100)"}, "interface": "TiN(001) on SiO₂(100) (rutile structure)", "metal_structure": "rock salt", "model": "A clean film on a clean face, at 0 K. It is strained to a common cell with at least six of its atoms to a layer, and never to a smaller one or a multiple of that, even where the two lattices match, so it usually meets the face at many different sites. The work of adhesion is the work to part them, or twice the metal's surface energy if that is less. The contact angle follows from it by the Young–Dupré equation.", "method": "r²SCAN+rVV10 with PAW at 450 eV, in the DFT code. The learned potential PET-MAD searched for the face's reconstruction and the film's placing, and DFT relaxed the lowest that it found, with the ceramic's lower half held and the film's outer layers rigid. There is no dipole correction. Each material's crystal and surface energy, and an insulator's band edges, were calculated once beforehand, and aren't among this design's timed runs.", "check_against_measurements": {"summary": "The work of adhesion was compared with published wetting, mostly read at second hand (Harding 1970, Ogino 1973, Li 1992, Gladkikh 2015, and others). Nearly all is of liquid drops, whose works were divided by 0.78, the median ratio of the liquids' measured tensions to the calculated surface energies. On 46 pairs, changes were 0.73 J/m² off, against 0.84 for predicting none, but changes of substrate alone were no better than predicting none, and Fe, Co and Ni on silica came out about 1 J/m² too low. So the least change is supported only for a change of metal. A single contact angle, fitted to all pairs, does better, at 0.60. Pairs that reacted in the laboratory were left out, though some are allowed here, such as Ti on MgO. The angle was not scored, and the height and the barrier are unchecked. Three pairs that were found later, on Y₂O₃ and BaTiO₃, were missed by 0.4 to 0.6 J/m², and leave those figures nearly as they are. Only 16 of the listed crystals were compared, so the rest are unchecked, as are films of Sb, Bi and compounds.", "properties": {"work of adhesion": {"bar": "missed, with an error in a change of 0.73 J/m² where at most 0.45 was allowed, and 73% of signs right where 80% were needed", "least_change_taken_as_resolved": "0.8 J/m²"}}, "failed": {"a work of adhesion's change between two substrates": "an error in a change of 0.68 J/m², against a bar of 0.45 and 0.60 for predicting no change"}}, "warnings": ["The film is perfectly ordered, and none of its elements is let gather at a face. Its contact angle is only formal."], "work_of_adhesion_J_per_m2": 0.42, "work_to_part_J_per_m2": 0.42, "work_to_part_before_sides_relax_J_per_m2": 0.46, "work_to_part_by_PET_MAD_J_per_m2": 0.48, "given_back_as_sides_relax_J_per_m2": {"film": 0.02, "ceramic": 0.01}, "contact_angle_degrees": 140, "metal_surface_energy_J_per_m2": 1.78, "ceramic_surface_energy_mean_of_both_faces_J_per_m2": 1.63, "first_layer_above_highest_ceramic_atom_angstrom": 2.76, "first_layer_to_nearest_ceramic_atom": {"N–O": {"least_angstrom": 2.92, "mean_angstrom": 3.1, "film_atoms": 6, "film_atoms_near_the_least": 4, "near_means_within_angstrom": 0.35}, "N–Si": {"least_angstrom": 3.74, "mean_angstrom": 3.92, "film_atoms": 6, "film_atoms_near_the_least": 4, "near_means_within_angstrom": 0.35}, "Ti–O": {"least_angstrom": 2.79, "mean_angstrom": 3.21, "film_atoms": 6, "film_atoms_near_the_least": 2, "near_means_within_angstrom": 0.35}, "Ti–Si": {"least_angstrom": 3.81, "mean_angstrom": 4.05, "film_atoms": 6, "film_atoms_near_the_least": 5, "near_means_within_angstrom": 0.35}}, "in_the_top_angstrom_of_a_cell_of_the_bare_face": "1 O and 1 Si", "area_angstrom2": 55.7, "film_principal_strains": [0.0417, -0.0016], "angle_as_laid_between_film_shortest_in_plane_bond_and_face_shortest_repeat_degrees": 19.2, "k_mesh": [4, 3, 1], "electron_barrier_with_HSE06_edges_eV": 1.54, "ceramic_HSE06_gap_on_its_mesh_eV": 7.74, "barrier_range_over_the_middle_atoms_eV": 0.1, "barrier_definition": "The bulk's HSE06 conduction edge, lined up on the electrostatic potential at the slab's middle atoms, less the slab's r²SCAN+rVV10 Fermi level. The range is the span of those atoms' line-ups. That span is between single sites of a thin, relaxed slab, and isn't the mean's error. In 173 test designs the innermost atoms alone moved the mean by at most about 0.25 eV.", "bulk_HSE06_and_r2SCAN_edges_seconds_on_16_CPUs": 4, "crystals": ["SiO₂ is indexed in P42/mnm, with a = 4.175 Å, c = 2.668 Å, as DFT relaxed it. It started from the Crystallography Open Database's entry 9005796, which PET-MAD relaxed first."], "structure_relaxed_by_PET_MAD": {"cell_angstrom": [[-4.175, -5.336, 0.0], [8.351, -2.668, 0.0], [0.0, 0.0, 28.172]], "elements": ["O", "O", "O", "O", "O", "Si", "Si", "Si", "Si", "Si", "O", "O", "O", "O", "O", "O", "O", "O", "O", "O", "Si", "Si", "Si", "Si", "Si", "O", "O", "O", "O", "O", "O", "O", "O", "O", "O", "Si", "Si", "Si", "Si", "Si", "O", "O", "O", "O", "O", "O", "O", "O", "O", "O", "Si", "Si", "Si", "Si", "Si", "O", "O", "O", "O", "O", "Ti", "Ti", "Ti", "Ti", "Ti", "Ti", "N", "N", "N", "N", "N", "N", "Ti", "Ti", "Ti", "Ti", "Ti", "Ti", "N", "N", "N", "N", "N", "N", "Ti", "Ti", "Ti", "Ti", "Ti", "Ti", "N", "N", "N", "N", "N", "N", "Ti", "Ti", "Ti", "Ti", "Ti", "Ti", "N", "N", "N", "N", "N", "N"], "positions_angstrom": [[0.577, -4.003, 5.5], [4.752, -6.671, 5.5], [0.577, -1.336, 5.5], [4.752, -4.003, 5.5], [0.577, -6.671, 5.5], [4.276, -5.337, 6.406], [0.1, -5.337, 6.406], [4.276, -2.669, 6.406], [0.1, -2.669, 6.406], [-4.075, -5.337, 6.406], [3.252, -4.002, 7.15], [-0.924, -4.002, 7.15], [3.252, -1.334, 7.15], [-0.924, -1.334, 7.15], [3.252, -6.67, 7.15], [1.236, -5.336, 7.694], [-2.939, -5.336, 7.694], [1.236, -2.668, 7.694], [5.412, -5.336, 7.694], [5.412, -2.668, 7.694], [2.095, -4.002, 8.477], [-2.08, -4.002, 8.477], [2.095, -1.334, 8.477], [6.271, -4.002, 8.477], [2.095, -6.67, 8.477], [2.899, -5.336, 9.29], [-1.277, -5.336, 9.29], [2.899, -2.668, 9.29], [-1.277, -2.668, 9.29], [7.074, -2.668, 9.29], [0.817, -4.004, 9.801], [4.983, -6.669, 9.803], [0.813, -1.334, 9.799], [4.984, -3.998, 9.811], [0.816, -6.673, 9.811], [4.156, -5.335, 10.569], [-0.01, -5.337, 10.565], [4.158, -2.668, 10.575], [-0.012, -2.67, 10.558], [-4.194, -5.336, 10.561], [3.297, -4.003, 11.402], [-0.874, -4.005, 11.366], [3.301, -1.334, 11.382], [-0.878, -1.336, 11.369], [3.296, -6.664, 11.392], [1.146, -5.336, 11.949], [-3.042, -5.337, 11.932], [1.129, -2.667, 11.937], [5.313, -5.336, 11.929], [5.313, -2.668, 11.971], [2.135, -3.994, 12.652], [-2.026, -4.002, 12.615], [2.146, -1.323, 12.634], [6.344, -4.008, 12.635], [2.156, -6.676, 12.66], [2.591, -5.335, 13.651], [-1.525, -5.322, 13.564], [2.619, -2.647, 13.589], [-1.534, -2.685, 13.566], [6.87, -2.684, 13.579], [2.418, -5.378, 16.404], [1.019, -9.392, 16.501], [3.768, -8.057, 16.455], [6.594, -6.722, 16.452], [5.201, -10.715, 16.487], [-0.383, -6.729, 16.468], [-1.063, -8.723, 16.371], [1.694, -7.387, 16.342], [4.509, -6.053, 16.32], [3.104, -10.044, 16.377], [5.88, -8.73, 16.352], [0.322, -4.71, 16.323], [0.335, -4.725, 18.462], [-1.083, -8.735, 18.479], [1.719, -7.368, 18.47], [4.477, -6.062, 18.463], [3.112, -10.057, 18.481], [5.874, -8.712, 18.472], [2.409, -5.386, 18.428], [1.016, -9.389, 18.456], [3.794, -8.053, 18.442], [6.584, -6.721, 18.436], [5.193, -10.723, 18.453], [-0.377, -6.722, 18.442], [2.41, -5.386, 20.559], [1.018, -9.388, 20.559], [3.802, -8.054, 20.559], [6.585, -6.72, 20.559], [5.193, -10.722, 20.559], [-0.374, -6.72, 20.559], [-1.07, -8.721, 20.559], [1.714, -7.387, 20.559], [4.498, -6.053, 20.559], [3.106, -10.055, 20.559], [5.889, -8.721, 20.559], [0.322, -4.719, 20.559], [0.322, -4.719, 22.672], [-1.07, -8.721, 22.672], [1.714, -7.387, 22.672], [4.498, -6.053, 22.672], [3.106, -10.055, 22.672], [5.889, -8.721, 22.672], [2.41, -5.386, 22.672], [1.018, -9.388, 22.672], [3.802, -8.054, 22.672], [6.585, -6.72, 22.672], [5.193, -10.722, 22.672], [-0.374, -6.72, 22.672]]}, "structure_relaxed_by_DFT": {"cell_angstrom": [[-4.175, -5.336, 0.0], [8.351, -2.668, 0.0], [0.0, 0.0, 28.172]], "elements": ["O", "O", "O", "O", "O", "Si", "Si", "Si", "Si", "Si", "O", "O", "O", "O", "O", "O", "O", "O", "O", "O", "Si", "Si", "Si", "Si", "Si", "O", "O", "O", "O", "O", "O", "O", "O", "O", "O", "Si", "Si", "Si", "Si", "Si", "O", "O", "O", "O", "O", "O", "O", "O", "O", "O", "Si", "Si", "Si", "Si", "Si", "O", "O", "O", "O", "O", "Ti", "Ti", "Ti", "Ti", "Ti", "Ti", "N", "N", "N", "N", "N", "N", "Ti", "Ti", "Ti", "Ti", "Ti", "Ti", "N", "N", "N", "N", "N", "N", "Ti", "Ti", "Ti", "Ti", "Ti", "Ti", "N", "N", "N", "N", "N", "N", "Ti", "Ti", "Ti", "Ti", "Ti", "Ti", "N", "N", "N", "N", "N", "N"], "positions_angstrom": [[0.577, -4.003, 5.5], [4.752, -6.671, 5.5], [0.577, -1.336, 5.5], [4.752, -4.003, 5.5], [0.577, -6.671, 5.5], [4.276, -5.337, 6.406], [0.1, -5.337, 6.406], [4.276, -2.669, 6.406], [0.1, -2.669, 6.406], [-4.075, -5.337, 6.406], [3.252, -4.002, 7.15], [-0.924, -4.002, 7.15], [3.252, -1.334, 7.15], [-0.924, -1.334, 7.15], [3.252, -6.67, 7.15], [1.236, -5.336, 7.694], [-2.939, -5.336, 7.694], [1.236, -2.668, 7.694], [5.412, -5.336, 7.694], [5.412, -2.668, 7.694], [2.095, -4.002, 8.477], [-2.08, -4.002, 8.477], [2.095, -1.334, 8.477], [6.271, -4.002, 8.477], [2.095, -6.67, 8.477], [2.899, -5.336, 9.29], [-1.277, -5.336, 9.29], [2.899, -2.668, 9.29], [-1.277, -2.668, 9.29], [7.074, -2.668, 9.29], [0.817, -4.004, 9.768], [4.985, -6.668, 9.773], [0.813, -1.332, 9.768], [4.989, -3.999, 9.783], [0.818, -6.673, 9.78], [4.176, -5.335, 10.587], [0.011, -5.337, 10.58], [4.18, -2.668, 10.594], [0.006, -2.668, 10.572], [-4.175, -5.335, 10.578], [3.319, -4.003, 11.38], [-0.855, -4.004, 11.345], [3.321, -1.333, 11.363], [-0.86, -1.335, 11.35], [3.314, -6.664, 11.37], [1.171, -5.332, 11.915], [-3.016, -5.336, 11.903], [1.157, -2.666, 11.901], [5.338, -5.341, 11.91], [5.34, -2.667, 11.942], [2.16, -3.997, 12.664], [-1.996, -4.002, 12.629], [2.168, -1.324, 12.646], [6.374, -4.008, 12.658], [2.182, -6.677, 12.676], [2.626, -5.333, 13.618], [-1.491, -5.323, 13.538], [2.648, -2.651, 13.561], [-1.481, -2.685, 13.538], [6.912, -2.678, 13.551], [2.421, -5.38, 16.398], [1.015, -9.391, 16.459], [3.768, -8.05, 16.42], [6.596, -6.724, 16.43], [5.2, -10.718, 16.449], [-0.381, -6.721, 16.441], [-1.066, -8.724, 16.353], [1.703, -7.387, 16.318], [4.502, -6.052, 16.292], [3.103, -10.045, 16.354], [5.887, -8.733, 16.324], [0.318, -4.71, 16.297], [0.328, -4.723, 18.439], [-1.078, -8.729, 18.45], [1.718, -7.372, 18.442], [4.488, -6.06, 18.438], [3.11, -10.056, 18.449], [5.878, -8.71, 18.443], [2.41, -5.384, 18.403], [1.017, -9.387, 18.417], [3.795, -8.054, 18.407], [6.585, -6.719, 18.408], [5.193, -10.72, 18.416], [-0.378, -6.721, 18.412], [2.408, -5.385, 20.527], [1.016, -9.387, 20.527], [3.8, -8.053, 20.527], [6.583, -6.719, 20.527], [5.192, -10.721, 20.527], [-0.376, -6.719, 20.527], [-1.072, -8.72, 20.527], [1.712, -7.386, 20.527], [4.496, -6.052, 20.527], [3.104, -10.054, 20.527], [5.887, -8.72, 20.527], [0.32, -4.718, 20.527], [0.32, -4.718, 22.64], [-1.072, -8.72, 22.64], [1.712, -7.386, 22.64], [4.496, -6.052, 22.64], [3.104, -10.054, 22.64], [5.887, -8.72, 22.64], [2.408, -5.385, 22.64], [1.016, -9.387, 22.64], [3.8, -8.053, 22.64], [6.583, -6.719, 22.64], [5.192, -10.721, 22.64], [-0.376, -6.719, 22.64]]}, "run_times": ["search of a film's placings with PET-MAD (108 atoms): 57 s on 16 vCPUs (AMD EPYC).", "r²SCAN+rVV10 relaxation of a slab, 5 runs (48 to 108 atoms): 39 to 379 s each on 16 vCPUs (AMD EPYC, Intel Xeon).", "r²SCAN+rVV10 levels of a slab (108 atoms): 35 s on 16 vCPUs (AMD EPYC)."]}